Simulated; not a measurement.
{"formula": "Ag2CdSiSe3S", "space_group": "Cm", "property": "second-order optical susceptibility", "method": {"name": "r²SCAN perturbation theory to third order, for the electrons at low frequency with the ions held, on the structure from r²SCAN+rVV10", "program": "The DFT code, with our own scripts for the figures over directions", "known_error": "In our tests on CdTe, ZnGeP₂, GaAs and ZnO, whose gaps in r²SCAN are under 1.5 eV, the largest entries were 1.2, 1.2, 1.35 and 3.2 times those measured with infrared light (ZnO's by Zu et al., arXiv:2304.14532), and a smaller entry was far rougher."}, "notes": ["The response has local fields but no excitons, and keeps r²SCAN's own gap, which is about 0.9 eV on its k-mesh, though a mesh can miss the band edges.", "d is half of χ⁽²⁾, in Voigt's notation with x along a, y along b and z normal to both. Symmetry, and Kleinman's at low frequency, gives the entries that aren't listed, and all change sign in the inverted crystal.", "A powder's d is Kurtz and Perry's root mean square over orientations, which ignores phase matching. The largest d is a size, without its sign.", "The remaining notes are on the crystal's structure and ground state.", "r²SCAN+rVV10 puts Cu's and Ag's filled d levels too high, so such a compound's gap is typically 0.6 to 1.1 eV too narrow, and can close."], "values": {"powder_d_pm_per_V": 17.9, "largest_d_with_pump_and_harmonic_polarised_alike_pm_per_V": 35.9, "light_polarised_for_that_d": "at θ = 52° from z and φ = 0° from x", "d_pm_per_V": {"d32": 15.5, "d11": -15.2, "d13": -13.9, "d31": -13.8, "d12": -3.29, "d33": -1.06}, "refractive_indices_for_light_polarised": {"at θ = 70° from z and φ = 180° from x": 2.573, "along b": 2.63, "at θ = 20° from z and φ = 0° from x": 2.643}, "miller_ratio_pm_per_V": 0.09}, "structure": {"cell": {"a": 8.05, "b": 8.149, "c": 7.134, "beta": 123.69}, "sites": [["Ag", "4b", 0, 0.2303, 0], ["Cd", "2a", 0.5122, 0, 0.4839], ["Si", "2a", 1.0114, 0, 0.4836], ["Se", "2a", 0.6703, 0, 0.2408], ["Se", "4b", 0.1157, 0.2221, 0.7178], ["S", "2a", 0.1257, 0, 0.2758]], "relaxed_in": "r²SCAN+rVV10", "starting_structure": "a calculated one from the Open Quantum Materials Database"}, "ground_state": {"method": "r²SCAN+rVV10", "program": "dft", "energy_above_hull_meV_per_atom": 43, "magnetic_order": "none"}, "notes_on_the_results": {"notes": ["Miller's ratio is the powder's d over the cube of the mean linear susceptibility. The run bounds its own numerical error at 0.06 pm/V in an entry of d."]}, "run_times": {"this_property": ["r²SCAN DFPT Raman tensors and χ⁽²⁾ with their ground state (8 atoms, 4×4×4 k-mesh, 448-point k-mesh for the density and further k-points of its own for the field's response): 13 min on 16 vCPUs (AMD EPYC)."]}}